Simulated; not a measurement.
{"formula": "EuSeO4", "space_group": "Cmcm", "property": "relaxed structure and formation energy", "method": {"name": "r²SCAN", "program": "dft", "known_error": "On oxides and halides in our tests, it missed measured formation enthalpies by 0.07 eV per atom and volumes by 1% on average. Its competing phases and elements may have used any of our builds. Put on one zero, their energies agreed within 0.13 meV per atom in nine of ten, but about one magnetic run in fifty ended in another state."}, "notes": ["A learned potential took the relaxation's first steps, and DFT finished it. No distortion of lower symmetry was looked for, except any that an order of spins or orbitals brings, so the crystal may be unstable against one.", "The hull is built from a list of measured and predicted phases of these elements, in the same method. Most of those were relaxed by a learned potential and then loosely by DFT, which in a few left the potential's cell as it was.", "A label such as O1 counts that element's sites, in the structure's order.", "r²SCAN can make the volume of a compound of divalent Eu 5% too small.", "r²SCAN can choose the wrong magnetic order in a metal."], "caution": "Some of these results are doubtful; see the notes after them.", "values": {"formation_energy_eV_per_atom": -1.742, "energy_above_hull_meV_per_atom": 119, "cohesive_energy_eV_per_atom": 4.42, "band_gap_eV": 0.0, "states_at_fermi_level_per_eV_per_atom": 0.24, "unenhanced_sommerfeld_coefficient_mJ_per_K2_per_mol_of_atoms": 0.57, "density_g_per_cm3": 5.02, "volume_Å3_per_atom": 16.25, "magnetic_order": "ferromagnetic", "kind_of_order_is_decided_in_this_method": false, "net_moment_μB_per_formula_unit": 6.98, "dimensions_of_bonding": 3, "is_polar": false, "nearest_neighbours_Å": {"Se–O": 1.65, "Eu–O": 2.49}, "neighbours": {"Eu": "6 O (2 at 2.49 and 4 at 2.54 Å) [4 more O at 3.39 Å]", "Se": "4 O (2 at 1.65 and 2 at 1.66 Å) [SeO₄ tetrahedron, angles 107 to 118°]", "O1": "1 Se at 1.65 Å and 1 Eu at 2.49 Å", "O2": "1 Se at 1.66 Å and 2 Eu at 2.54 Å"}, "lowest_mixture_of_other_formulas": [{"formula": "Eu2(SeO3)3", "space_group": "P-1", "share_of_atoms": 0.389, "formation_energy_eV_per_atom": -1.774, "structure_is_by_analogy": true}, {"formula": "Eu2O2(SeO4)", "space_group": "I4_1/acd", "share_of_atoms": 0.375, "formation_energy_eV_per_atom": -2.182, "structure_is_by_analogy": true}, {"formula": "Eu2(SeO4)3", "space_group": "R-3c", "share_of_atoms": 0.236, "formation_energy_eV_per_atom": -1.494, "structure_is_by_analogy": true}], "energy_above_that_mixture_meV_per_atom": 119}, "structure": {"cell": {"a": 5.695, "b": 8.231, "c": 8.318}, "sites": [["Eu", "4a", 0, 0, 0], ["Se", "4c", 0, 0.3943, 0.25], ["O", "8f", 0, 0.2917, 0.0799], ["O", "8g", 0.2429, 0.5065, 0.25]], "relaxed_in": "r²SCAN", "before_relaxation": {"source": "a calculated one from the Materials Project", "space_group": "Cmcm", "cell": {"a": 5.907, "b": 9.032, "c": 7.996}, "sites": [["Eu", "4a", 0, 0, 0], ["Se", "4c", 0, 0.3629, 0.25], ["O", "8f", 0, 0.2626, 0.0729], ["O", "8g", 0.2403, 0.4706, 0.25]]}}, "notes_on_the_results": {"notes": ["The states at the Fermi level are averaged over about 0.1 eV. Its bands overlap so little that this average may be what gives it most of them, so they and the Sommerfeld coefficient are only rough.", "Through its 6 O, Eu shares edges with 2 Eu, and corners with 6 Se. Through its 4 O, Se shares corners with 6 Eu.", "The formation energy is relative to distorted bcc Eu (antiferromagnetic in r²SCAN), trigonal Se and O₂ molecules.", "Another structure of this formula, one built by analogy with a form of CaSeO₄, in space group I4_1/a, lies 63 meV per atom below the crystal. That structure has a formation energy of −1.804 eV per atom and 13.6 Å³ per atom, and is listed with 12 atoms in its primitive cell. On its own mesh of k-points, that structure's gap is zero in r²SCAN (a full calculation may find another magnetic order, and a gap that differs by about 1 eV).", "Going by its formulas, the lowest mixture of competing phases holds more trivalent Eu than the crystal does. r²SCAN binds that ion too weakly, and so puts the crystal too low against that mixture.", "The magnetic order is undecided, since the lowest states are too close to rank with confidence.", "It has no gap, as the valence and conduction bands overlap, by at least 0.13 eV. r²SCAN puts europium's filled 4f states too high, which often closes a gap, and then makes its magnetic order unreliable. In that functional the crystal's electrons nearly fill whole bands, so the real one may well be a semiconductor."]}, "run_times": {"relaxation_and_ground_state": ["r²SCAN single point, 10 runs (12 atoms, spin-polarised): from 16 s (48 k-points) to 24 s (128 k-points, light settings) on 4 vCPUs (Intel Xeon), summing to 3.2 min.", "r²SCAN single point, 14 runs (spin-polarised): from 9 s (24 atoms, 48 k-points, light settings) to 35 s (24 atoms, 240 k-points) on 16 vCPUs (Intel Xeon), summing to 4.3 min.", "r²SCAN relaxation, 4 runs (spin-polarised): from 15 s (24 atoms, 120 k-points, 2 steps) to 45 s (24 atoms, 90 k-points, 8 steps) on 16 vCPUs (Intel Xeon), summing to 1.8 min.", "r²SCAN single point with band energies, 5 runs (12 atoms, 480 k-points, spin-polarised): from 19 s (bands at 8 k-points) to 51 s (bands at 208 k-points) on 16 vCPUs (Intel Xeon), summing to 3.1 min.", "Together these used 2.6 vCPU-hours."]}}